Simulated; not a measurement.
{"formula": "CsSeCN", "space_group": "Pnma", "property": "infrared spectrum", "method": {"name": "r²SCAN+rVV10, from the harmonic vibrations at Γ and the Born charges, with the response to a field in r²SCAN", "program": "dft", "known_error": "In our tests of r²SCAN on 200 measured infrared and Raman lines of 41 crystals, half of the frequencies were within 1.6% and nine in ten within 7%, soft ones worst, but no intensity was compared with a measurement."}, "notes": ["By symmetry, the optical modes are 8Ag + 4B1g + 8B2g + 4B3g, seen in Raman spectra alone; 7B1u + 3B2u + 7B3u, seen in infrared spectra alone; and 4Au, seen in neither.", "Only a few kinds of bond are examined in naming a mode's motion, so it may also stretch others.", "The lines are at their harmonic, transverse frequencies. Stability away from Γ wasn't calculated. Intensities are areas, averaged over directions and for a mole of the formula as it's written. A relative one has the largest as 100, and is null where symmetry forbids the line. Brackets give the direction of the field that is absorbed. Only the main shares of the kinetic energy are given.", "The remaining notes are on the crystal's structure and ground state.", "The gap in r²SCAN+rVV10 is typically 20 to 30% too narrow, by our tests."], "structure": {"cell": {"a": 8.086, "b": 6.3, "c": 8.483}, "sites": [["Cs", "4c", 0.1803, 0.25, 0.1147], ["C", "4c", 0.1828, 0.25, 0.5564], ["N", "4c", 0.2968, 0.25, 0.4703], ["Se", "4c", 0.0156, 0.25, 0.6939]], "relaxed_in": "r²SCAN+rVV10", "starting_structure": "a calculated one from the Open Quantum Materials Database"}, "values": {"infrared_active_lines": 17, "strongest_line_cm-1": 2092, "its_intensity_km_per_mol": 417, "total_intensity_km_per_mol": 825, "highest_polar_longitudinal_frequency_cm-1": 2106, "lines": [{"frequency_cm-1": 37, "symmetry": "B1g", "relative_intensity": null, "raman_active": true, "kinetic_energy": "Cs 52%, Se 44%"}, {"frequency_cm-1": 37, "symmetry": "Au", "relative_intensity": null, "raman_active": false, "kinetic_energy": "Cs 81%"}, {"frequency_cm-1": 40, "symmetry": "Ag", "relative_intensity": null, "raman_active": true, "kinetic_energy": "Cs 65%, Se 29%"}, {"frequency_cm-1": 41, "symmetry": "B2g", "relative_intensity": null, "raman_active": true, "kinetic_energy": "Cs 55%, Se 35%"}, {"frequency_cm-1": 44, "symmetry": "B3g", "relative_intensity": null, "raman_active": true, "kinetic_energy": "Cs 89%"}, {"frequency_cm-1": 51, "symmetry": "Ag", "relative_intensity": null, "raman_active": true, "kinetic_energy": "Cs 95%"}, {"frequency_cm-1": 51, "symmetry": "B1u (∥ c)", "relative_intensity": 0, "raman_active": false, "kinetic_energy": "Cs 76%, Se 19%"}, {"frequency_cm-1": 55, "symmetry": "B2g", "relative_intensity": null, "raman_active": true, "kinetic_energy": "Cs 60%, Se 35%"}, {"frequency_cm-1": 56, "symmetry": "Au", "relative_intensity": null, "raman_active": false, "kinetic_energy": "Se 92%"}, {"frequency_cm-1": 60, "symmetry": "B3u (∥ a)", "relative_intensity": 0, "raman_active": false, "kinetic_energy": "Cs 96%"}, {"frequency_cm-1": 61, "symmetry": "B3g", "relative_intensity": null, "raman_active": true, "kinetic_energy": "Se 98%"}, {"frequency_cm-1": 65, "symmetry": "Ag", "relative_intensity": null, "raman_active": true, "kinetic_energy": "Se 74%"}, {"frequency_cm-1": 67, "symmetry": "B3u (∥ a)", "relative_intensity": 0, "raman_active": false, "kinetic_energy": "Se 89%"}, {"frequency_cm-1": 69, "symmetry": "B2g", "relative_intensity": null, "raman_active": true, "kinetic_energy": "Se 57%, Cs 39%"}, {"frequency_cm-1": 70, "symmetry": "B1u (∥ c)", "relative_intensity": 0, "raman_active": false, "kinetic_energy": "Se 75%, Cs 22%"}, {"frequency_cm-1": 71, "symmetry": "B2u (∥ b)", "relative_intensity": 2, "raman_active": false, "kinetic_energy": "Se 64%, Cs 33%"}, {"frequency_cm-1": 71, "symmetry": "Ag", "relative_intensity": null, "raman_active": true, "kinetic_energy": "Se 70%, Cs 28%"}, {"frequency_cm-1": 71, "symmetry": "B1g", "relative_intensity": null, "raman_active": true, "kinetic_energy": "Se 54%, Cs 40%"}, {"frequency_cm-1": 73, "symmetry": "B3u (∥ a)", "relative_intensity": 6, "raman_active": false, "kinetic_energy": "Se 48%, Cs 44%"}, {"frequency_cm-1": 80, "symmetry": "B1u (∥ c)", "relative_intensity": 4, "raman_active": false, "kinetic_energy": "Se 47%, Cs 40%"}, {"frequency_cm-1": 83, "symmetry": "B2g", "relative_intensity": null, "raman_active": true, "kinetic_energy": "Se 44%, Cs 44%"}, {"frequency_cm-1": 126, "symmetry": "Au", "relative_intensity": null, "raman_active": false, "kinetic_energy": "N 70%, C 16%", "motion": "shifts CN groups"}, {"frequency_cm-1": 130, "symmetry": "B2u (∥ b)", "relative_intensity": 10, "raman_active": false, "kinetic_energy": "N 73%, C 15%", "motion": "shifts CN groups"}, {"frequency_cm-1": 130, "symmetry": "B3g", "relative_intensity": null, "raman_active": true, "kinetic_energy": "N 73%, C 16%", "motion": "shifts CN groups"}, {"frequency_cm-1": 133, "symmetry": "B1g", "relative_intensity": null, "raman_active": true, "kinetic_energy": "N 75%, C 17%", "motion": "shifts CN groups"}, {"frequency_cm-1": 135, "symmetry": "B1u (∥ c)", "relative_intensity": 6, "raman_active": false, "kinetic_energy": "N 67%, C 25%", "motion": "shifts CN groups"}, {"frequency_cm-1": 140, "symmetry": "B2g", "relative_intensity": null, "raman_active": true, "kinetic_energy": "N 67%, C 27%", "motion": "shifts CN groups"}, {"frequency_cm-1": 150, "symmetry": "B3u (∥ a)", "relative_intensity": 4, "raman_active": false, "kinetic_energy": "N 73%, C 20%", "motion": "shifts CN groups"}, {"frequency_cm-1": 150, "symmetry": "Ag", "relative_intensity": null, "raman_active": true, "kinetic_energy": "N 73%, C 20%", "motion": "shifts CN groups"}, {"frequency_cm-1": 437, "symmetry": "Ag", "relative_intensity": null, "raman_active": true, "kinetic_energy": "C 76%, N 22%", "motion": "turns CN groups"}, {"frequency_cm-1": 439, "symmetry": "B3u (∥ a)", "relative_intensity": 0, "raman_active": false, "kinetic_energy": "C 75%, N 23%", "motion": "turns CN groups"}, {"frequency_cm-1": 439, "symmetry": "B1u (∥ c)", "relative_intensity": 0, "raman_active": false, "kinetic_energy": "C 71%, N 27%", "motion": "turns CN groups"}, {"frequency_cm-1": 440, "symmetry": "B2g", "relative_intensity": null, "raman_active": true, "kinetic_energy": "C 71%, N 28%", "motion": "turns CN groups"}, {"frequency_cm-1": 450, "symmetry": "B1g", "relative_intensity": null, "raman_active": true, "kinetic_energy": "C 80%, N 18%", "motion": "turns CN groups"}, {"frequency_cm-1": 451, "symmetry": "B2u (∥ b)", "relative_intensity": 0, "raman_active": false, "kinetic_energy": "C 80%, N 18%", "motion": "turns CN groups"}, {"frequency_cm-1": 452, "symmetry": "Au", "relative_intensity": null, "raman_active": false, "kinetic_energy": "C 79%, N 19%", "motion": "turns CN groups"}, {"frequency_cm-1": 453, "symmetry": "B3g", "relative_intensity": null, "raman_active": true, "kinetic_energy": "C 79%, N 19%", "motion": "turns CN groups"}, {"frequency_cm-1": 595, "symmetry": "B1u (∥ c)", "relative_intensity": 0, "raman_active": false, "kinetic_energy": "N 46%, C 31%, Se 23%", "motion": "shifts CN groups"}, {"frequency_cm-1": 595, "symmetry": "B2g", "relative_intensity": null, "raman_active": true, "kinetic_energy": "N 46%, C 31%, Se 23%", "motion": "shifts CN groups"}, {"frequency_cm-1": 597, "symmetry": "Ag", "relative_intensity": null, "raman_active": true, "kinetic_energy": "N 46%, C 31%, Se 23%", "motion": "shifts CN groups"}, {"frequency_cm-1": 597, "symmetry": "B3u (∥ a)", "relative_intensity": 0, "raman_active": false, "kinetic_energy": "N 46%, C 31%, Se 23%", "motion": "shifts CN groups"}, {"frequency_cm-1": 2079, "symmetry": "Ag", "relative_intensity": null, "raman_active": true, "kinetic_energy": "C 59%, N 41%", "motion": "stretches C–N"}, {"frequency_cm-1": 2088, "symmetry": "B1u (∥ c)", "relative_intensity": 65, "raman_active": false, "kinetic_energy": "C 59%, N 41%", "motion": "stretches C–N"}, {"frequency_cm-1": 2088, "symmetry": "B2g", "relative_intensity": null, "raman_active": true, "kinetic_energy": "C 59%, N 41%", "motion": "stretches C–N"}, {"frequency_cm-1": 2092, "symmetry": "B3u (∥ a)", "relative_intensity": 100, "raman_active": false, "kinetic_energy": "C 59%, N 41%", "motion": "stretches C–N"}]}, "ground_state": {"method": "r²SCAN+rVV10", "program": "dft", "energy_above_hull_meV_per_atom": 125, "magnetic_order": "none"}, "notes_on_the_results": {"notes": ["The Born charges, as means over directions and each element's atoms, are 1.35 for Cs, 0.55 for C, −1.20 for N and −0.70 for Se. A line's dipole needn't follow from the mean Born charges, since their principal values run from −0.24 to 2.08 for C, from −2.20 to −0.66 for N and from −1.04 to −0.47 for Se."]}, "run_times": {"this_property": ["r²SCAN+rVV10 finite-difference Γ-point phonons with their ground state (16 atoms, 24 k-points): 76 s on 16 vCPUs (AMD EPYC).", "r²SCAN DFPT permittivity and Born charges with their ground state (16 atoms, 24 k-points, further k-points of its own for the field's response): 14 s on 16 vCPUs (AMD EPYC).", "Together these used 24 vCPU-minutes."]}}